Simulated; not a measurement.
{"what": "Modifying a surface, as before an etch: added H, on bare Au(100)", "coverage": "12 H atoms in the cell, which is 8.9 per nm², or 3/4 for each (1×1) cell of the unreconstructed face", "series": "The coverage changes, through 1, 4, 8, 12, 16, 24 and 32 in the cell.", "method": "Plane-wave PAW DFT in our DFT code, with a smooth cutoff centred on 570 eV, a Γ-centred 3×3 mesh, a dipole correction, and Gaussian smearing of 0.2 eV, extrapolated to zero. Slabs and gases were relaxed in r²SCAN+rVV10. RPBE and rev-vdW-DF2 are single points on the r²SCAN+rVV10 structures and lattice, and of those only rev-vdW-DF2 has dispersion. The cell keeps the untreated lattice, so a modified layer can be strained. Energies have no zero-point, thermal or spin–orbit terms, and none is a barrier. Each slab's energy had a search for lower electronic states, spin-polarised ones included. Each gas is the lowest of a few shapes, in each functional's own lowest spin, which needn't be the measured ground state.", "starting_surface": "Au₈₀, over 134.5 Å². The slab was cut from the bulk crystal, with 5 atomic layers. The lowest 2 are held at the bulk's places. It lacks any reconstruction that needs a larger cell or another number of atoms, which the real clean face can have.", "search": "Basin hopping with short anneals, on the learned potentials PET-MAD-XS and PET-MAD-S (1.6), which have no spin, tried 21,496 structures, with the added atoms on the surface, in its bonds and beneath it. From the lowest, 200 more were tried on another learned potential. The lowest structures with other added elements were also tried here, first on a learned potential. The surface's own atoms could move, but none was added or lost. A structure didn't count if a molecule had come off (but for a hydride that hydrogen bonds hold), if two like added atoms had bonded, if one lay among the held atoms, or if it stood over 6 Å above the starting top. DFT calculated 20 of them and relaxed 13, with PET-MAD-S choosing the optimiser's steps. DFT ranked them without spin, apart from the few that had a search for lower states. The lowest in this cell needn't be the real surface's form, nor one that it can reach.", "known_errors": "This kind's check against measurements passed for structures, and missed for energies and levels. In r²SCAN+rVV10, 25 bond lengths of adatoms on metals, Si and Ge were off by a mean 1.3% (0.03 Å), and the commonest site was right in all 30 layers, though for I on Ni(100) the lowest structure was a rebuilt one, and not the measured overlayer. It overbound H, O, Cl and I on metals by a mean 12% of the bond to the free atom (0.41 eV in 14 cases, against a mark of 8%), and by 28% in the four with a halogen. On those 14, rev-vdW-DF2 erred by 12% and RPBE by 5%. They take the lowest calculated coverage, which can be below the measured one. In r²SCAN+rVV10, eight changes of a work function, ionisation energy or electron affinity were off by a mean 38% (0.51 eV, against a mark of 25%), and 11 of 12 measured signs were right. The largest error was 87% (2.6 eV), for O on diamond, where the search found a rebuilt layer that the real surface needn't have. Against nine measured enthalpies of reactions among main-group gases, the bare electronic energies were off by a mean 2% (0.16 eV) in r²SCAN+rVV10, 8% in RPBE, 5% in rev-vdW-DF2 and 2% in HSE06. Against four of tungsten's fluorides, which also lack spin–orbit coupling, r²SCAN+rVV10 overbound by a mean 7% (0.9 eV). Removal energies haven't been checked against measurements, and aren't etch rates. They can jump by several eV between coverages, with how well the hole heals. Of about 1,600 whose remaining atoms another calculation also reached, a fifth were over 10% lower with the rest in its lowest known form. RPBE's removal energies can be far below the others'. In one test each on Si, TiN and HfO₂, relaxing the slabs in RPBE at its own volume raised them by 1, 5 and 19% (up to 0.65 eV), which closed under a fifth of that difference. A second search, twice as hard and from another seed, ended over 0.05 eV a cell above or below the first in 3 of 78 plain overlayers, and in 33 of 76 rebuilt layers. Those 33 differed by a median 3% of the mean reaction energy (0.04 eV), and four by over 10%. On the same structures and one k-point, VASP differed from our DFT code by a mean 0.7% in both 173 reaction energies (0.01 eV) and 100 removal energies (0.03 eV).", "lowest_structure_in_r²SCAN+rVV10": "The added atoms lie on the surface, and break none of its back bonds.", "reaction_energies_eV (negative is downhill)": [{"reaction": "1/2 H₂(g) → H(surface)", "mean_from_the_starting_surface": {"r²SCAN+rVV10": 0.03, "RPBE": 0.27, "rev-vdW-DF2": 0.11}, "methods_on_its_sign": "too near zero to tell", "mean_from_8_to_12_in_the_cell": {"r²SCAN+rVV10": 0.11, "RPBE": 0.37, "rev-vdW-DF2": 0.2}}, {"reaction": "H(g) → H(surface)", "mean_from_the_starting_surface": {"r²SCAN+rVV10": -2.31, "RPBE": -2.02, "rev-vdW-DF2": -2.31}, "methods_on_its_sign": "they agree"}], "taking_off_an_atom": {"about": "The energy to take one atom of the surface into the gas, alone or with ligands from within 5 Å. PET-MAD-S ranked up to 12 unlike atoms that have enough within that reach, mostly with only their own and the nearest others, and DFT relaxed what the easiest of those left behind. That had no further search, so each value is an upper bound on its reaction's energy in this cell. A lone atom was taken from a modified site. Bonds and moves are net changes, since a like atom can drop into the hole. Only these products were tried.", "from_this_surface": [{"leaves_as": "Au(g)", "its_unpaired_electrons_in_r²SCAN+rVV10": 1, "energy_eV": {"r²SCAN+rVV10": 4.33, "RPBE": 2.68, "rev-vdW-DF2": 3.82}, "methods_on_the_sign": "they agree", "bonds_cut": {"Au–Au": 8, "Au–H": 1}, "atoms_tried": 2, "largest_move_of_the_rest_Å": 0.49}, {"leaves_as": "AuH(g)", "its_unpaired_electrons_in_r²SCAN+rVV10": 0, "energy_eV": {"r²SCAN+rVV10": 2.95, "RPBE": 1.27, "rev-vdW-DF2": 2.45}, "methods_on_the_sign": "they agree", "bonds_cut": {"Au–Au": 8, "Au–H": 1}, "its_ligands": "It had 1 of its 1 ligand already.", "atoms_tried": 3, "largest_move_of_the_rest_Å": 0.25}], "from_the_starting_surface": [{"leaves_as": "Au(g)", "its_unpaired_electrons_in_r²SCAN+rVV10": 1, "energy_eV": {"r²SCAN+rVV10": 4.23, "RPBE": 2.85, "rev-vdW-DF2": 3.81}, "methods_on_the_sign": "they agree", "bonds_cut": {"Au–Au": 8}, "atoms_tried": 1, "largest_move_of_the_rest_Å": 0.12}]}, "the_modified_layer": {"about": "All in r²SCAN+rVV10, as means over each group. For the surface's own atoms, two numbers are the values before and after the modification. Bonds are judged by distance. A back bond joins two of the starting surface's atoms, other than H and terminal groups, and counts as broken once it's 25% longer or another atom has gone into it. ICOHP (more negative for a stronger covalent bond, and not a bond energy) and the bond order ICOBI come from our DFT code's own, still provisional projection, and compare only between bonds of the same elements. Bader's charges are left out where their basins are in doubt. Löwdin's depend on the projection, and show only trends.", "added_atoms": [{"atoms": "12 H, bonded to 2 Au", "height_over_those_Å": 0.99, "Bader_charge_e": -0.06, "Löwdin_charge_e": -0.24, "H–Au": {"length_Å": 1.766, "ICOHP_eV": -2.04, "ICOBI": 0.29}}], "lowest_and_highest_added_atom_over_the_starting_top_Å": [0.97, 1.13], "mean_distance_to_the_nearest_like_added_atom_Å": {"H": 2.94}, "the_surface's_atoms": [{"atoms": "8 Au, bonded to 1 H of the added atoms", "rise_Å": 0.01, "Bader_charge_e": [-0.05, 0.03], "change_of_Löwdin_charge_e": 0.18, "back_bonds_an_atom": {"before": 8.0, "kept": 8.0}, "kept_back_bonds": {"to": "Au", "length_Å": [2.891, 2.895], "ICOHP_eV": [-0.71, -0.66], "ICOBI": [0.116, 0.099]}}, {"atoms": "8 Au, bonded to 2 H of the added atoms", "rise_Å": 0.12, "Bader_charge_e": [-0.05, 0.07], "change_of_Löwdin_charge_e": 0.33, "back_bonds_an_atom": {"before": 8.0, "kept": 8.0}, "kept_back_bonds": {"to": "Au", "length_Å": [2.891, 2.941], "ICOHP_eV": [-0.71, -0.55], "ICOBI": [0.116, 0.084]}}], "broken_back_bonds_in_the_cell": 0}, "levels_eV": {"work_function_before_and_after": {"r²SCAN+rVV10": [5.12, 5.19], "RPBE": [4.85, 4.91], "rev-vdW-DF2": [5.31, 5.28]}, "its_change": {"r²SCAN+rVV10": 0.06, "RPBE": 0.06, "rev-vdW-DF2": -0.02}}, "other_structures": {"others_that_r²SCAN+rVV10_relaxed_to_within_0.01_to_0.2_eV_a_cell": 5, "some_with_other_sites_or_bonds (which needn't be the next lowest)": [{"r²SCAN+rVV10_energy_above_this_one_eV_a_cell": 0.32, "added_atoms": "12 H bonded to 2 Au. Broken bonds of the surface's own: 8."}]}, "structure": {"about": "Relaxed in r²SCAN+rVV10, in Cartesian Å, and without its 48 deepest atoms.", "cell": [[11.597, 0.0, 0.0], [0.0, 11.597, 0.0], [0.0, 0.0, 28.0]], "added": ["H 7.25 8.70 11.31", "H 1.45 2.90 11.31", "H 10.15 0.00 11.31", "H 10.15 5.80 11.31", "H 10.06 2.90 11.30", "H 10.24 8.70 11.30", "H 1.52 5.85 11.22", "H 1.52 11.55 11.22", "H 7.17 5.75 11.22", "H 7.17 0.05 11.22", "H 4.43 2.90 11.15", "H 4.26 8.70 11.15"], "others": ["Au 10.20 7.25 10.30", "Au 10.20 10.15 10.30", "Au 10.10 4.35 10.30", "Au 10.10 1.45 10.30", "Au 1.51 4.34 10.29", "Au 7.19 7.26 10.29", "Au 7.19 10.14 10.29", "Au 1.51 1.46 10.29", "Au 7.20 1.48 10.20", "Au 7.20 4.32 10.20", "Au 1.50 10.12 10.20", "Au 1.50 7.28 10.20", "Au 4.30 7.21 10.19", "Au 4.39 1.42 10.19", "Au 4.30 10.18 10.19", "Au 4.39 4.38 10.19", "Au 8.71 8.70 8.19", "Au 11.59 2.90 8.19", "Au 8.71 2.90 8.19", "Au 11.58 8.70 8.19", "Au 8.71 5.84 8.16", "Au 8.71 11.56 8.16", "Au 11.58 5.76 8.16", "Au 11.58 0.04 8.16", "Au 5.79 5.84 8.13", "Au 2.90 0.04 8.13", "Au 5.79 11.56 8.13", "Au 2.90 5.76 8.13", "Au 5.83 8.70 8.11", "Au 2.86 2.90 8.11", "Au 2.86 8.70 8.10", "Au 5.84 2.90 8.10"]}, "run_times": ["r²SCAN+rVV10 relaxation of the starting surface in our DFT code, with other functionals' single points (80 atoms): 1,830 s on 16 vCPUs (AMD EPYC).", "r²SCAN+rVV10 relaxations of a gas in our DFT code, with other functionals' single points, 4 runs (1 to 2 atoms): 29 to 249 s each on 8 vCPUs (AMD EPYC, AMD EPYC 9755).", "relaxations with the treatment undone, on the learned potential PET-MAD-S (1.6): 20 s on 32 vCPUs (Intel Xeon Platinum 8488C).", "r²SCAN+rVV10 relaxations of the surfaces that products leave behind, in our DFT code, with other functionals' single points, 2 runs (79 to 90 atoms): 999 to 4,439 s each on 32 vCPUs (AMD EPYC, Intel Xeon).", "basin hopping on the learned potentials PET-MAD-XS and PET-MAD-S (1.6), 2 runs (92 atoms): 1,623 to 1,789 s each on 16 vCPUs (AMD EPYC).", "random changes to structures, with no calculation: 6 s on 4 vCPUs (AMD EPYC).", "relaxations with a learned potential, and not DFT, 2 runs (92 atoms): 2 to 6 s each on one shared H100.", "r²SCAN+rVV10 relaxations of a coverage's candidates in our DFT code, with other functionals' single points (92 atoms): 9,852 s on 32 vCPUs (Intel Xeon)."]}